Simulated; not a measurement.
{"formula": "Bi6HfO8(PO4)2", "space_group": "C2", "property": "band gap under pressure", "method": {"name": "r²SCAN, from cells of slightly less and more volume with the shape and atoms relaxed, at 0 K", "program": "dft", "known_error": "In our tests of r²SCAN on nine mostly stiff crystals without moments, the gap's dE/d ln V was on average 1.0 eV from the measured one and its dE/dP 7 meV per GPa, though a soft crystal's error per GPa can be many times that."}, "notes": ["The slopes leave out spin–orbit coupling, which can change them.", "The remaining notes are on the crystal's structure and ground state.", "With spin–orbit coupling a gap in r²SCAN is usually too narrow, so it needn't be nearer the real one than the gap without."], "caution": "Some of these results are doubtful; see the notes after them.", "values": {"gap_slope_with_pressure_meV_per_GPa": -10.9, "gap_slope_with_log_volume_eV": 0.62, "least_direct_gap_slope_with_log_volume_eV": 0.62, "hydrostatic_bulk_modulus_GPa": 57.1}, "structure": {"cell": {"a": 15.581, "b": 5.458, "c": 11.429, "beta": 132.78}, "sites": [["Bi", "4c", 0.0089, 0, 0.3503], ["Bi", "4c", 0.1654, 0.4974, 0.6786], ["Bi", "4c", 0.1799, 0.5556, 0.0174], ["Hf", "2a", 0, 0.9827, 0], ["P", "4c", 0.1326, 0.4794, 0.2774], ["O", "2b", 0, 0.2493, 0.5], ["O", "2b", 0, 0.7638, 0.5], ["O", "4c", 0.0507, 0.6972, 0.166], ["O", "4c", 0.0683, 0.2427, 0.172], ["O", "4c", 0.1383, 0.4644, 0.4144], ["O", "4c", 0.1465, 0.7367, 0.8189], ["O", "4c", 0.1474, 0.2304, 0.8142], ["O", "4c", 0.1529, 0.9294, 0.058], ["O", "4c", 0.2486, 0.5017, 0.318]], "relaxed_in": "r²SCAN", "starting_structure": "a guess, made by putting other elements into another crystal's structure, and relaxing or resizing it with learned potentials"}, "ground_state": {"method": "r²SCAN", "program": "dft", "energy_above_hull_meV_per_atom": 0, "band_gap_eV": 3.4, "band_gap_with_spin_orbit_eV": 3.05, "magnetic_order": "none"}, "notes_on_the_results": {"notes": ["With 2% less and more volume (steps of 0.02 in ln V), and the shape and atoms relaxed, the pressure changes by +1.29 and −1.00 GPa, which is a bulk modulus of 57.1 GPa. Each 1% of volume changes a by 0.50%, b by 0.25% and c by 0.19%, and the angles too.", "The r²SCAN gap changes by −13 meV when squeezed and by +12 meV when stretched, so dE/d ln V is 0.62 eV and dE/dP is −10.9 meV per GPa.", "The gap stays direct, so the least direct gap has nearly the same slope.", "A slope of under 1 eV in the volume is within the method's error, so even its sign is unsure.", "The remaining notes are on the crystal's structure and ground state.", "Without spin–orbit coupling, a wide gap in r²SCAN of an oxide of Bi is typically within about 10% of the measured edge of absorption."]}, "run_times": {"this_property": ["r²SCAN relaxation in a fixed cell, 7 runs (25 atoms, 144 k-points): from 63 s (4 steps) to 1.7 min (8 steps) on 16 vCPUs (AMD EPYC), summing to 9.7 min.", "r²SCAN single point with band energies, 3 runs (25 atoms, 24 k-points): from 15 s (bands at 26 k-points) to 18 s (bands at 50 k-points) on 16 vCPUs (AMD EPYC), summing to 50 s.", "Together these used 2.8 vCPU-hours."]}}